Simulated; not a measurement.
{"formula": "Hf4Au2CN", "space_group": "P-3m1", "property": "relaxed structure and formation energy", "method": {"name": "r²SCAN", "program": "our DFT code", "known_error": "On alloys and other crystals with few anions or none in our tests, it missed measured formation enthalpies by 0.05 eV per atom and volumes by 1.5% on average. Its competing phases and elements may have used any of our builds. Put on one zero, their energies agreed within 0.13 meV per atom in nine of ten, but about one magnetic run in fifty ended in another state."}, "notes": ["A learned potential took the relaxation's first steps, and DFT finished it. No distortion of lower symmetry was looked for, except any that an order of spins or orbitals brings, so the crystal may be unstable against one.", "The values with spin–orbit coupling rest on a further run, with no atom moved. All the others leave it out. In our tests on six compounds, our DFT code and VASP differed by 0.01 eV per atom on average in the coupling's effect on the formation energy.", "The hull is built from a list of measured and predicted phases of these elements, in the same method. Most of those were relaxed by a learned potential and then loosely by DFT, which in a few left the potential's cell as it was.", "In our tests the cohesive energies of 22 transition metals missed by 0.4 eV per atom on average, and a compound carries its elements' errors in proportion.", "The states at the Fermi level are averaged over about 0.1 eV.", "A label such as Hf1 counts that element's sites, in the structure's order.", "Our list of phases has no other structure of this formula, so none was compared."], "values": {"formation_energy_eV_per_atom": -0.979, "energy_above_hull_meV_per_atom": 98, "cohesive_energy_eV_per_atom": 6.57, "band_gap_eV": 0.0, "states_at_fermi_level_per_eV_per_atom": 0.57, "unenhanced_sommerfeld_coefficient_mJ_per_K2_per_mol_of_atoms": 1.34, "density_g_per_cm3": 14.61, "volume_Å3_per_atom": 16.11, "magnetic_order": "none", "formation_energy_with_spin_orbit_eV_per_atom": -0.994, "band_gap_with_spin_orbit_eV": 0.0, "states_at_fermi_level_with_spin_orbit_per_eV_per_atom": 0.53, "dimensions_of_bonding": 3, "is_polar": false, "nearest_neighbours_Å": {"Hf–N": 2.26, "Hf–C": 2.28, "Hf–Au": 2.91}, "neighbours": {"Hf1": "3 C at 2.28 Å, 3 Au at 2.93 Å and 9 Hf (3 at 3.19 and 6 at 3.26 Å)", "Hf2": "3 N at 2.26 Å, 3 Au at 2.91 Å and 9 Hf (3 at 3.12 and 6 at 3.26 Å)", "Au": "6 Hf (3 at 2.91 and 3 at 2.93 Å) and 6 Au at 3.26 Å [anticuboctahedron]", "C": "6 Hf at 2.28 Å [CHf₆ octahedron]", "N": "6 Hf at 2.26 Å [NHf₆ octahedron]"}, "lowest_mixture_of_other_formulas": [{"formula": "Hf3Au4", "space_group": "I4/mmm", "share_of_atoms": 0.35, "formation_energy_eV_per_atom": -0.602, "structure_is_from": "OQMD"}, {"formula": "Hf3C2N", "space_group": "Immm", "share_of_atoms": 0.3, "formation_energy_eV_per_atom": -1.428, "structure_is_from": "Alexandria"}, {"formula": "Hf3AuN", "space_group": "Cmcm", "share_of_atoms": 0.25, "formation_energy_eV_per_atom": -1.121, "structure_is_from": "OQMD"}, {"formula": "Hf2CN", "space_group": "I4_1/amd", "share_of_atoms": 0.1, "formation_energy_eV_per_atom": -1.568, "structure_is_from": "our own calculations"}], "energy_above_that_mixture_meV_per_atom": 98}, "structure": {"cell": {"a": 3.263, "c": 13.975}, "sites": [["Hf", "2d", "1/3", "2/3", 0.0921], ["Hf", "2d", "1/3", "2/3", 0.4108], ["Au", "2d", "1/3", "2/3", 0.7477], ["C", "1a", 0, 0, 0], ["N", "1b", 0, 0, 0.5]], "relaxed_in": "r²SCAN", "before_relaxation": {"source": "a calculated one from the Open Quantum Materials Database", "space_group": "P-3m1", "cell": {"a": 3.266, "c": 14.067}, "sites": [["Hf", "2d", "1/3", "2/3", 0.0911], ["Hf", "2d", "1/3", "2/3", 0.4116], ["Au", "2d", "1/3", "2/3", 0.7474], ["C", "1a", 0, 0, 0], ["N", "1b", 0, 0, 0.5]]}}, "notes_on_the_results": {"notes": ["Through its 3 C, Hf1 shares edges with 3 Hf, and corners with 9 Hf (Hf–C–Hf 91 to 180°). Through its 3 N, Hf2 shares edges with 3 Hf, and corners with 9 Hf (Hf–N–Hf 92 to 180°). That count leaves out Au.", "The formation energy is relative to hcp Hf, fcc Au, graphite and N₂ molecules.", "No lower state came from starting with parallel or opposed spins."]}, "run_times": {"relaxation_and_ground_state": ["The learned potential PET-MAD, first guess at the structure, which DFT may not use (8 atoms): 10 s on 4 vCPUs (AMD EPYC).", "Our DFT code, r²SCAN single point, 10 runs (8 atoms): from 9 s (288 k-points, light settings) to 39 s (288 k-points, spin-polarised, light settings) on 4 vCPUs (Intel Xeon), summing to 3.7 min.", "Our DFT code, r²SCAN single point (16 atoms, 144 k-points, spin-polarised, light settings): 12 s on 16 vCPUs (AMD EPYC).", "Our DFT code, r²SCAN relaxation, 2 runs (8 atoms): 7 s (363 k-points, 5 steps) and 13 s (900 k-points, 4 steps) on 16 vCPUs (AMD EPYC).", "Our DFT code, r²SCAN single point with band energies (8 atoms, 432 k-points, bands at 221 k-points): 21 s on 16 vCPUs (Intel Xeon).", "Our DFT code, r²SCAN single point with density of states (8 atoms, 225 k-points, 1,800-point k-mesh for the density of states): 35 s on 4 vCPUs (Intel Xeon).", "Our DFT code, r²SCAN+SOC single point with density of states (8 atoms, 225 k-points, 1,800-point k-mesh for the density of states): 23 s on 16 vCPUs (AMD EPYC).", "Together these used 38 vCPU-minutes."]}}